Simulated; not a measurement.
{"formula": "KTl2NbO4", "space_group": "Pmn2_1", "property": "one free layer's structure and bands, and the energy to peel it off the crystal", "method": {"name": "r²SCAN+rVV10, with HSE06 for the gap that is marked so", "program": "dft", "known_error": "In our tests its exfoliation energies lay within the wide scatter of measurements for three crystals and 35% under the one measurement for a fourth, the gaps of 11 monolayers were on average a fifth narrower than tunnelling spectra give on a substrate (which itself narrows them), and the ionisation energies of three dichalcogenides were within 0.15 eV of the usual values on a substrate, so that with the narrow gaps their affinities came out 0.4 to 0.6 eV too large, while wide-gap BN's ionisation energy was 1.5 eV too small. Those tests were all without HSE06."}, "notes": ["X lies along the layer's a, and Y along its b.", "The layer's other figures leave out spin–orbit coupling.", "The layer was relaxed with about 14 Å of vacuum between its images, keeping its symmetry, and wasn't tested for distortions or unstable vibrations. Its cell is converged to about 0.3% by its stress, with any steps made between relaxations in fixed cells.", "The space group and the ground state are the bulk crystal's, as are the sizes of the errors in the later notes, though their warnings about the method hold for the layer too.", "The remaining notes are on the crystal's structure and ground state.", "The gap in r²SCAN+rVV10 is typically 20 to 30% too narrow, by our tests.", "With spin–orbit coupling a gap in r²SCAN+rVV10 is usually too narrow, so it needn't be nearer the real one than the gap without."], "caution": "Some of these results are doubtful; see the notes after them.", "values": {"exfoliation_energy_meV_per_Å2": 13.4, "exfoliation_energy_meV_per_atom": 38, "exfoliation_energy_from_a_better_stacking_meV_per_Å2": 18.3, "layer_band_gap_eV": 3.73, "layer_gap_is_direct": true, "layer_valence_top_at": "a point 0.9 of the way from Γ to X", "layer_conduction_bottom_at": "a point 0.9 of the way from Γ to X", "layer_band_gap_hse06_eV": 4.24, "layer_band_gap_with_spin_orbit_eV": 3.58, "layer_ionisation_energy_eV": 5.44, "layer_electron_affinity_eV": 1.71, "layer_magnetic_order": "none", "layer_thickness_between_outermost_nuclei_Å": 5.2, "layer_strain_when_freed_percent": {"least": -1.3, "greatest": 0.4}, "layer_spacing_in_the_crystal_Å": 7.62, "shortest_contact_between_layers_Å": 3.7}, "structure": {"free_layer": {"layer_group_in_its_standard_setting": "pm2_1n", "cell": {"a": 5.64, "b": 7.94, "gamma": 90.0}, "columns": ["element", "x", "y", "height_Å"], "atoms": [["K", 0.0085, 0.0, -1.283], ["K", 0.5084, 0.5, 1.283], ["Tl", 0.5107, 0.2581, -2.601], ["Tl", 0.5107, 0.7419, -2.601], ["Tl", 0.0107, 0.2419, 2.601], ["Tl", 0.0107, 0.7581, 2.601], ["Nb", 0.9952, 0.5, -0.859], ["Nb", 0.4952, 0.0, 0.859], ["O", 0.1355, 0.311, -1.56], ["O", 0.1355, 0.689, -1.56], ["O", 0.6702, 0.5, -1.248], ["O", 0.5298, 0.0, -1.001], ["O", 0.0297, 0.5, 1.001], ["O", 0.1702, 0.0, 1.248], ["O", 0.6355, 0.189, 1.56], ["O", 0.6355, 0.811, 1.56]], "relaxed_in": "r²SCAN+rVV10"}, "bulk_crystal": {"cell": {"a": 7.912, "b": 7.622, "c": 5.712}, "sites": [["K", "2a", 0, 0.1684, 0], ["Tl", "4b", 0.2601, 0.3392, 0.5018], ["Nb", "2a", 0, 0.8966, 0.4921], ["O", "2a", 0, 0.1418, 0.5216], ["O", "2a", 0, 0.8399, 0.174], ["O", "4b", 0.189, 0.8086, 0.6366]], "relaxed_in": "r²SCAN+rVV10", "starting_structure": "a calculated one from the Alexandria database"}}, "ground_state": {"method": "r²SCAN+rVV10", "program": "dft", "energy_above_hull_meV_per_atom": 93, "magnetic_order": "none"}, "notes_on_the_results": {"notes": ["By an estimate from runs of rigid layers, the crystal would gain 5.0 meV/Å² by sliding its layers to another stacking.", "Where the edges lie is less sure than the gap, since other valleys may come close.", "In HSE06, by the DFT code, at the same positions and without spin–orbit coupling, the layer's gap is 4.24 eV, direct or nearly so. The crystal's gap in HSE06 is 2.95 eV.", "In the DFT code's r²SCAN+rVV10, the layer's gap is 3.58 eV with spin–orbit coupling and 3.73 eV without.", "The shortest contact between the crystal's layers is Tl–O, which may be partly a chemical bond, unlike those in the van der Waals crystals of our tests."]}, "run_times": {"this_property": ["r²SCAN+rVV10 single point, 19 runs (16 atoms): from 10 s to 29 s (both of those: 48 k-points) on 4 vCPUs, summing to 6.3 min.", "r²SCAN+rVV10 single point, 26 runs (16 atoms, 48 k-points): 6 to 24 s each on 16 vCPUs, summing to 4.7 min.", "r²SCAN+rVV10 relaxation in a fixed cell, 4 runs (16 atoms, 12 k-points, cell with vacuum): from 10 s (6 steps) to 23 s (7 steps) on 16 vCPUs, summing to 66 s.", "r²SCAN+rVV10 single point with band energies, 6 runs (16 atoms, 12 k-points, cell with vacuum): from 7 s (bands at 8 k-points) to 24 s (bands at 32 k-points) on 16 vCPUs, summing to 82 s.", "HSE06 single point with band energies (16 atoms, 8 k-points, bands at 2 k-points, cell with vacuum): 40 s on 32 vCPUs (Intel Xeon).", "HSE06 single point with band energies (16 atoms, 36 k-points, bands at 2 k-points): 19 s on 16 vCPUs (AMD EPYC).", "r²SCAN+rVV10+SOC single point with band energies, 2 runs (16 atoms, 8 k-points, cell with vacuum): 24 s (bands at 12 k-points) and 35 s (with a search for the band edges over many further k-points) on 16 vCPUs.", "Together these used 3.0 vCPU-hours."]}}